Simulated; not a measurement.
{"formula": "Ti2NbNi", "space_group": "P4/mmm", "property": "relaxed structure and formation energy", "method": {"name": "r²SCAN", "program": "dft", "known_error": "On alloys and other crystals with few anions or none in our tests, it missed measured formation enthalpies by 0.05 eV per atom and volumes by 1.5% on average. Its competing phases and elements may have used any of our builds. Put on one zero, their energies agreed within 0.13 meV per atom in nine of ten, but about one magnetic run in fifty ended in another state."}, "notes": ["A learned potential took the relaxation's first steps, and DFT finished it. No distortion of lower symmetry was looked for, except any that an order of spins or orbitals brings, so the crystal may be unstable against one.", "The hull is built from a list of measured and predicted phases of these elements, in the same method. Most of those were relaxed by a learned potential and then loosely by DFT, which in a few left the potential's cell as it was.", "In our tests the cohesive energies of 22 transition metals missed by 0.4 eV per atom on average, and a compound carries its elements' errors in proportion.", "The states at the Fermi level are averaged over about 0.1 eV.", "The formation energy is relative to ω-Ti (lower in r²SCAN than its usual form), bcc Nb and ferromagnetic fcc Ni.", "Our list of phases has no other structure of this formula, so none was compared."], "caution": "Some of these results are doubtful; see the notes after them.", "structure": {"cell": {"a": 3.097, "c": 6.394}, "sites": [["Ti", "2g", 0, 0, 0.2693], ["Nb", "1c", 0.5, 0.5, 0], ["Ni", "1d", 0.5, 0.5, 0.5]], "relaxed_in": "r²SCAN", "before_relaxation": {"source": "a calculated one from the Alexandria database", "space_group": "P4/mmm", "cell": {"a": 3.131, "c": 6.359}, "sites": [["Ti", "2g", 0, 0, 0.2664], ["Nb", "1c", 0.5, 0.5, 0], ["Ni", "1d", 0.5, 0.5, 0.5]]}}, "values": {"formation_energy_eV_per_atom": -0.152, "energy_above_hull_meV_per_atom": 58, "cohesive_energy_eV_per_atom": 5.27, "band_gap_eV": 0.0, "states_at_fermi_level_per_eV_per_atom": 1.11, "unenhanced_sommerfeld_coefficient_mJ_per_K2_per_mol_of_atoms": 2.62, "density_g_per_cm3": 6.7, "volume_Å3_per_atom": 15.33, "magnetic_order": "none", "dimensions_of_bonding": 3, "is_polar": false, "nearest_neighbours_Å": {"Ti–Ni": 2.64, "Ti–Nb": 2.79}, "neighbours": {"Ti": "4 Ni at 2.64 Å, 4 Nb at 2.79 Å and 6 Ti (1 at 2.95, 4 at 3.10 and 1 at 3.44 Å)", "Nb": "8 Ti at 2.79 Å, 4 Nb at 3.10 Å and 2 Ni at 3.20 Å", "Ni": "8 Ti at 2.64 Å, 4 Ni at 3.10 Å and 2 Nb at 3.20 Å"}, "lowest_mixture_of_other_formulas": [{"formula": "Ti2Ni", "space_group": "Fd-3m", "share_of_atoms": 0.75, "formation_energy_eV_per_atom": -0.28, "structure_is_from": "the Materials Project"}, {"formula": "Nb", "share_of_atoms": 0.25}], "energy_above_that_mixture_meV_per_atom": 58}, "notes_on_the_results": {"notes": ["In a separate calculation of its elastic constants at 0 K, a strain lowered the structure's energy, so it came out mechanically unstable. These values are for it undistorted.", "No lower state came from starting with parallel or opposed spins."]}, "run_times": {"relaxation_and_ground_state": ["The learned potential PET-OMat, first guess at the structure, which DFT may not use (4 atoms): 6 s on 4 vCPUs (AMD EPYC).", "r²SCAN single point, 16 runs: from 7 s (4 atoms, 144 k-points, spin-polarised) to 15 s (8 atoms, 256 k-points, spin-polarised, light settings) on 4 vCPUs (AMD EPYC), summing to 2.9 min.", "r²SCAN relaxation (4 atoms, 576 k-points, 5 steps): 11 s on 4 vCPUs (AMD EPYC).", "r²SCAN relaxation (4 atoms, 3,388 k-points, 6 steps): 15 s on 16 vCPUs (AMD EPYC).", "r²SCAN single point with band energies (4 atoms, 726 k-points, bands at 306 k-points): 11 s on 4 vCPUs (AMD EPYC).", "Together these used 17 vCPU-minutes."]}}